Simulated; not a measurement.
{"formula": "Hf4In2BN", "space_group": "P-3m1", "property": "optical response and colour of a metal", "method": {"name": "r²SCAN", "program": "dft", "known_error": "In our tests on 21 metals, its reflectance near 633 nm missed the measured one by 4 percentage points in the median, but by 19 to 28 in copper, TiN and AuAl₂, and in an earlier test by 38 in VN."}, "notes": ["The spectrum is that of independent particles, without local fields or spin–orbit coupling. The free electrons' damping isn't calculated, but taken as 0.1 eV. The transitions between bands are smeared by 0.1 eV, and their lifetimes, which would smooth peaks and dips, are left out.", "A reflectance is a flat surface's at normal incidence, and the colour is that of its mirror reflection in daylight. They and ε are means over polarisations. The film is free-standing and has that mean ε, and the sunlight is AM1.5G. The sphere is far smaller than the wavelength, and a value for a range is a mean over photon energy.", "The lowest plasmon is taken as the first energy at which ε₁ rises through zero with an ε₂ under 2, or under 5 if that zero is sharp. The strongest peak of energy loss can lie far higher. Over 8 eV ε₁ often grazes zero, so the plasmon can be many eV wide, and another zero could have counted. Its energy hasn't been tested against measurement."], "values": {"unscreened_plasma_energy_of_free_electrons_eV": 3.66, "least_unscreened_plasma_energy_over_polarisations_eV": 2.3, "polarisation_of_plasmon_and_onset": "across c", "lowest_plasmon_eV": 14.61, "interband_onset_eV": null, "reflectance_percent": {"450 nm": 48, "550 nm": 53, "633 nm": 54, "650 nm": 54}, "permittivity_at_633_nm": {"ε1": 1.9, "ε2": 20}, "interband_ε2": {"0.5 eV": 32, "0.75 eV": 27, "1 eV": 23, "1.25 eV": 27, "1.5 eV": 27, "2 eV": 19, "3 eV": 14, "5 eV": 8.0}, "colour_CIELAB": {"L*": 77, "a*": -2, "b*": 4, "C*": 4}, "sunlight_absorbed_by_an_opaque_piece_percent": 46, "daylight_through_a_10_nm_film_percent": 24, "width_of_hyperbolic_range_eV": 0.0, "absorption_of_a_small_sphere_in_water_um2_per_um3": {"400 to 700 nm": 15, "700 to 1350 nm": 4.6}, "mean_interband_ε2_from_800_to_2500_nm": 26}, "structure": {"cell": {"a": 3.345, "c": 14.732}, "sites": [["Hf", "2d", "1/3", "2/3", 0.0861], ["Hf", "2d", "1/3", "2/3", 0.4198], ["In", "2d", "1/3", "2/3", 0.7448], ["B", "1a", 0, 0, 0], ["N", "1b", 0, 0, 0.5]], "relaxed_in": "r²SCAN", "starting_structure": "a calculated one from the Open Quantum Materials Database"}, "ground_state": {"method": "r²SCAN", "program": "dft", "energy_above_hull_meV_per_atom": 35, "magnetic_order": "none"}, "notes_on_the_results": {"notes": ["The free electrons' plasma energy is 3.66 eV (4.2 across c and 2.3 along c). The plasmon is given for light polarised across c, where the crystal conducts best. That polarisation's ε₁ first rises through zero at 0.95 eV, but with an ε₂ of 27 that is too damped to count as a plasmon. The lowest zero that is sharp, or has little loss, is the plasmon at 14.61 eV.", "Up to 8 eV, the mean ε₂ of the transitions between bands has a local peak of 31 at 1.4 eV. For light polarised across c, the ε₂ of the transitions between bands is already over 1 at 0.3 eV, the lowest energy that is looked at, so no onset is given. A clear window, in which it stays under 1 just above the plasmon, is looked for only where the plasmon lies under 5 eV.", "At 633 nm, by axis, ε is −2.2 + 19i across c and 10 + 23i along c. Depending on the polarisation, it reflects 55% across c and 51% along c, a contrast of 4 points.", "The absorption of a small sphere of it in water has no strong, clear peak between 0.5 and 5 eV, but rises to 58 μm² per μm³ by 5 eV. The sphere's plasmon needs ε₁ near −3.5 and a small ε₂.", "From 1.42 eV to 3.41 eV, ε₁ is negative for one polarisation and positive for another, and that is the widest of several such stretches. But to count as hyperbolic it has to be larger in size than ε₂ in both, and no such range is 0.05 eV wide. Within that stretch it comes nearest at 1.68 eV, where ε is −5.5 + 24i across c and 14 + 18i along c."]}, "run_times": {"this_property": ["r²SCAN single point with independent-particle optics (8 atoms, 441 k-points, 134 bands, k·p interpolation between the k-points): 81 s on 4 vCPUs (AMD EPYC)."]}}